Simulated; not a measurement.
{"formula": "HfZr5Pd6", "space_group": "C2/m", "property": "orbital make-up of the electronic states", "method": {"name": "r²SCAN, with Löwdin's projections of the states", "program": "our DFT code", "known_error": "In our tests on 61 crystals, our DFT code and VASP agreed within 0.05 eV on a centre and 1 point on a share nine times in ten, but another choice of orbitals often changes a share by 10 to 60% of itself, and typically moves a centre by 0.1 eV, or by 0.3 for an early metal's d and 0.7 for a metal's p."}, "notes": ["Our DFT code projects the states on free atoms' orbitals, made orthogonal by Löwdin's method, and our own script averages over energy, so counts and shares are approximate.", "A shell's centre is the mean energy of the middle 80% of its filled states, over all its element's atoms, and its marks are the means around their 10% and 90% points. Its count includes its share of the bonds, so a formally empty shell has one too.", "Energies are from the Fermi level, and states are counted down to −12 eV, or −17 for Hf 5d and Zr 4d. A shell may have gaps between its marks, so its centre is a mean and needn't be a level. Weight in a distant band can pull a mark far out, and the centre too.", "Densities of states are of both spins, and are converged to about 5%, except beside narrow peaks and in dips. Those at the Fermi level are averaged over about 0.1 eV, so beside a steep edge they take in its tail.", "The rest of the states lies in shells that aren't named, such as most elements' outer s, or in no orbital, as between the atoms. Most metals' empty p shells aren't projected on, so their neighbours' counts and shares take in part of that weight.", "These states are calculated without spin–orbit coupling, which would split Hf 5d.", "The remaining notes are on the crystal's structure and ground state.", "r²SCAN can give a metal moments that are too large, or that the real one lacks, and can choose the wrong order."], "caution": "The crystal's structure or ground state is in some doubt; see the notes after the results.", "values": {"filled_shells": {"Hf 5d": {"electrons_per_atom": 2.9, "centre_eV": -3.0, "lower_mark_eV": -5.1, "upper_mark_eV": -0.4}, "Zr 4d": {"electrons_per_atom": 3.0, "centre_eV": -2.11, "lower_mark_eV": -4.8, "upper_mark_eV": -0.3}, "Pd 4d": {"electrons_per_atom": 9.2, "centre_eV": -3.81, "lower_mark_eV": -4.9, "upper_mark_eV": -2.4}}, "states_at_the_fermi_level_per_eV_per_atom": 0.69, "mean_states_per_eV_per_atom_in_ranges_from_the_fermi_level": {"−1.5 to 0 eV": 0.71, "−0.3 to 0 eV": 0.73, "0 to 0.3 eV": 0.76, "0 to 1.5 eV": 0.83}, "shares_at_the_fermi_level_percent": {"Zr 4d": 58, "Pd 4d": 14, "Hf 5d": 8, "the rest": 20}, "states_at_the_fermi_level_per_eV_per_atom_of_its_element": {"Hf 5d": 0.66, "Zr 4d": 0.96, "Pd 4d": 0.2}}, "structure": {"cell": {"a": 14.017, "b": 7.107, "c": 4.673, "beta": 107.48}, "sites": [["Hf", "2a", 0, 0, 0], ["Zr", "2b", 0, 0.5, 0], ["Zr", "4i", 0.1879, 0, 0.6553], ["Zr", "4i", 0.3542, 0, 0.3433], ["Pd", "4h", 0, 0.2057, 0.5], ["Pd", "8j", 0.1651, 0.217, 0.1274]], "relaxed_in": "r²SCAN", "starting_structure": "a calculated one from the Alexandria database"}, "ground_state": {"method": "r²SCAN", "program": "our DFT code", "energy_above_hull_meV_per_atom": 52, "magnetic_order": "ferrimagnetic", "kind_of_order_is_decided_in_this_method": false}, "notes_on_the_results": {"notes": ["Within 1.5 eV of the Fermi level the density of states, per eV and atom and averaged over about 0.1 eV, is highest (1.02) at +0.95 eV. Within 1.5 eV of the Fermi level it is lowest (0.46) at −1.40 eV.", "The remaining notes are on the crystal's structure and ground state.", "The magnetic order is undecided, since the lowest states are too close to rank with confidence.", "In its magnetic order, a distortion shifts atoms by up to 0.05 Å, which is averaged out in the structure that is given."]}, "run_times": {"this_property": ["Our DFT code, r²SCAN single point with density of states (12 atoms, 288 k-points, 1,815-point k-mesh for the density of states, spin-polarised): 7.5 min on 16 vCPUs (Intel Xeon)."]}}